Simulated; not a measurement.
{"property": "adsorption energy beyond DFT", "adsorbate": "CO", "adsorbate_name": "carbon monoxide", "adsorbate_formula": "CO", "surface": "bare θ-TaN(0001), ending in Ta", "series": ["Adsorption of light diatomic gases on bare θ-TaN(0001), ending in Ta, changing the molecule", "Adsorption of CO on the bare close-packed faces of TiN, TaN and WC, changing the compound"], "definition": "The energy of the slab with one adsorbate, less those of the relaxed clean slab and the free adsorbate, so that a negative one means binding. It has no zero-point, thermal or spin–orbit term.", "slab": "The slab was cut from the bulk crystal, with 7 atomic layers, and Ta outermost on both sides. The lowest 3 are held at the bulk's places. Its cell has 48 Ta and 36 N, and one adsorbate on one side, which is 1.12 per nm².", "structures": "A value beyond DFT is from single points on r²SCAN+rVV10's lattice and structures, and not at its own minimum. The structure with the adsorbate is the lowest found in which it stays whole, from poses that learned potentials proposed. Its C is bonded to 3 Ta of the surface; its O is bonded to 3 Ta of the surface.", "methods": {"RPA": "Exact exchange and the RPA's correlation on PBEsol's orbitals, with PAW, cutoffs of 570 eV for the orbitals and 200 eV for the response, and the DFT code's own corrections for that cutoff and for the mesh. It takes the whole slab, without spin, in a cell 24 Å high, with a shifted 2×2 mesh, and the free adsorbate in a box. The slab has Fermi–Dirac smearing of 0.1 eV.", "the functionals": "Plane-wave PAW DFT, with a dipole correction and Gaussian smearing of 0.2 eV, extrapolated to none. r²SCAN+rVV10 relaxed the slabs at a cutoff of 570 eV with a shifted 2×2 mesh, and their energies are single points with a shifted 3×3 mesh. rev-vdW-DF2, vdW-DF2 and RPBE each relaxed the lowest structure and its references again, with no search of its own (so a looser form may be lower in it) and with the slab scaled to its own lattice, at 510 eV (570 for vdW-DF2). The free adsorbate is in a box, at Γ with 0.01 eV of smearing. The DFT code's cutoffs are the middle of a smooth edge, and its single points have its search for lower electronic states. The slab's runs have no spin."}, "known_errors": {"beyond DFT": "This sort of face and adsorbate is unchecked against measurements. In tests of convergence alone, a finer mesh or a higher response cutoff moved the RPA by 0.01 eV (1%) on average.", "the functionals": "Against 5 measured energies of small molecules on RuO₂, IrO₂ and TiN, r²SCAN+rVV10 failed our check. It missed them by 0.47 eV on average (41% of their mean), mostly binding too strongly. The other methods' errors in the energies were 31% in rev-vdW-DF2, 17% in vdW-DF2 and 36% in RPBE. Against the RPA on its own structures, on Cu, Ru, Mo and TiN, r²SCAN+rVV10 bound molecules more strongly by 0.42 eV on average (44%, in 38 cases), and atoms and radicals by 0.45 eV (12%, in 17). rev-vdW-DF2 did so by 21% and 13%. In 70 random cases, two searches that were at least as thorough as this one differed by over 0.05 eV in five (by up to 1.2 eV, or about 50%), and in a sixth only one of them found a minimum with the molecule whole. So a lower structure is missed in a few per cent or more. In 25 cases, 1.3 to 2 times the area moved the energy by 0.02 eV on average (1%), and 0.19 at most. On ten metallic faces two more held layers moved CO's and O's energies by 0.06 eV on average (2%), and by 0.13 at most."}, "notes": ["θ-TaN has the structure of WC, and isn't the usual hexagonal phase, ε. Barrier films are mostly cubic or amorphous.", "The energies here count from a higher, metastable form."], "adsorption_energy_eV": {"RPA": -2.41, "r²SCAN+rVV10": -3.28, "rev-vdW-DF2": -2.78, "vdW-DF2": -2.14, "RPBE": -2.23}, "agreement": "All the methods agree on the sign.", "structure": {"about": "In Å, from the slab's nearest atom, with z along the outward normal.", "cell_ang": [[10.15, 0.0, 0.0], [-5.075, 8.79, 0.0], [0.0, 0.0, 26.0]], "adsorbate": ["C -0.80 1.39 1.22", "O -1.47 2.55 1.47"], "nearest_atoms_of_the_slab": ["Ta 0.00 0.00 0.00", "Ta 0.06 2.99 -0.05", "Ta -2.62 1.44 -0.05", "Ta -2.55 4.41 -0.04", "N -1.69 2.94 -1.49", "N -1.70 0.00 -1.51", "N 0.85 1.47 -1.51", "Ta 2.58 1.47 -0.06", "Ta -2.57 -1.50 -0.06", "Ta -5.09 2.94 -0.06"]}, "run_times": ["the RPA on PBEsol's orbitals, in the DFT code, 2 runs (84 to 86 atoms): 166 to 175 s each on one H100.", "the RPA on PBEsol's orbitals, for the free adsorbate, in the DFT code (2 atoms): 14 s on one H200."]}